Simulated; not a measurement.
{"formula": "Ti2Ru3As2", "space_group": "R3m", "property": "point defect", "of": {"defect": "C on As's site", "site": ["As", "3a", 0, 0, 0.2523]}, "method": {"name": "r²SCAN supercell at one k-point, searched from several starting structures in PBEsol, corrected for its size, and set against HSE06's band edges", "program": "VASP 6.6.1, with our DFT code for the band edges and the permittivity, and pydefect 0.10.1 for the correction", "known_error": "Twenty-four acceptors' levels were 0.26 eV from measured ones on average, and mostly too deep; formation energies were 0.5 eV off for Schottky and Frenkel pairs, nearly all in halides, and a like calculation of neutral oxygen vacancies was 0.8 eV off."}, "notes": ["Charges from +1 to −1 were calculated, in a supercell of 77 atoms whose images lie 11.1 Å apart. There, at one mean-value k-point, away from Γ, VASP relaxed nine defect structures with PBEsol, and then, with r²SCAN, the best at each charge that the defect held. A relaxation stops, often at its first step in the second functional, once it is predicted to gain under 4 meV more in the first or 8 meV in the second, and that gain is counted. One that runs out of steps may have up to 50 meV left. The size correction (after Kumagai and Oba) uses a static permittivity of 49 to 54 by axis. Of two sites it is on the one that is lowest at a charge of −1, by 0.75 eV in PBEsol. Its other charges were started only there, and on another site its levels may differ.", "This method can miss carriers that trap themselves on low-spin Co in its oxides, so it may miss one on Ru here, and a shallow level may in truth be deep.", "Only the nearest neighbours are listed, so longer bonds may be left out."], "structure": {"cell": {"a": 4.211, "c": 20.565}, "sites": [["Ti", "3a", 0, 0, 0], ["Ti", "3a", 0, 0, 0.4889], ["Ru", "3a", 0, 0, 0.1227], ["Ru", "3a", 0, 0, 0.6173], ["Ru", "3a", 0, 0, 0.8719], ["As", "3a", 0, 0, 0.2523], ["As", "3a", 0, 0, 0.7403]], "relaxed_in": "r²SCAN", "starting_structure": "a calculated one from the Open Quantum Materials Database"}, "values": {"host_band_gap_eV": 0.89, "stable_charges": [0, -1], "transition_levels": [{"charges": "0/-1", "above_valence_band_eV": 0.0, "below_conduction_band_eV": 0.89, "kind": "shallow acceptor"}], "formation_energy_with_fermi_level_at_valence_band_top_eV": {"0": 3.77, "-1": 3.78}, "formation_energy_with_fermi_level_in_mid_gap_eV": 3.33, "growth_for_these_energies": {"favours_the_defect": "most", "chemical_potentials_from_elements_at_0_K_eV": {"C": -0.28, "As": -0.8}, "in_equilibrium_with": ["the phases into which the crystal would decompose, in its place", "elemental Ru", "solid TiRu from the Materials Project", "solid Ti₅Ru₆As₆ from our own calculations", "solid TiC from the Materials Project"]}}, "ground_state": {"method": "r²SCAN", "program": "our DFT code", "energy_above_hull_meV_per_atom": 29, "magnetic_order": "none"}, "notes_on_the_results": {"notes": ["Aligned by the mean electrostatic potential, HSE06's valence-band top lies 0.17 eV below r²SCAN's, and its conduction-band bottom 0.15 eV above r²SCAN's, whose gap is 0.57 eV with the supercell's settings. Unless it is said below, a deep level stays put while those edges move, so its depth changes by that edge's shift.", "The level (0/−1) is shallow: no deeper state of its hole was found by a search that began in PBEsol, and a hydrogen-like model with a calculated band mass of 0.48 free-electron masses binds it by under 0.01 eV.", "At a charge of −1, it has 3 Ru at 2.15 to 2.24 Å and 3 Ti at 2.57 to 2.62 Å, where As had 7 Ru at 2.52 to 2.67 Å and 3 Ti at 2.95 Å (of which 4 Ru are now 2.91 to 3.43 Å away), and lies 0.7 Å off the site.", "These energies put the crystal 29 meV per atom above its competing phases of other formulas, which is within the functional's error, so it is taken as level with them, which narrows the chemical potentials' range or fixes them.", "The remaining notes are on the crystal's structure and ground state.", "At its size, the gap in r²SCAN is typically 20 to 40% too narrow, by our tests, and can be under half the real one."]}, "run_times": {"this_property": ["Our DFT code, r²SCAN single point (7 atoms, 108 k-points): 7 s on 4 vCPUs (Intel Xeon).", "Our DFT code, HSE06 single point with band energies (7 atoms, 196 k-points, bands at 2 k-points): 60 s on 16 vCPUs (Intel Xeon).", "Our DFT code, r²SCAN single point with band energies (7 atoms, 196 k-points, bands at 4 k-points): 10 s on 4 vCPUs (Intel Xeon).", "Our DFT code, r²SCAN DFPT Γ-point phonons, permittivity and Born charges with their ground state (7 atoms, 392 k-points, further k-points of its own for the field's response): 32 s on 16 vCPUs (AMD EPYC).", "pydefect, finite-size charge corrections, 8 runs: 2 to 3 s each on 4 vCPUs (AMD EPYC), summing to 20 s.", "Its runs, timed or not, include those on the perfect crystal, and any on an element, but not those behind its hull of competing phases."]}}